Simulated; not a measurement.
{"formula": "Zr5Sn2C3", "space_group": "R-3m", "property": "plasma frequency and Fermi velocity", "method": {"name": "r²SCAN", "program": "The DFT code and BoltzTraP2 26.3.1", "known_error": "In our tests on 28 metals, its plasma frequencies missed the measured ones by 13% in the median and were mostly too high, most of all in the magnets Fe and FeSn, at 1.7 and 2.6 times the measured."}, "notes": ["BoltzTraP2 interpolated the bands from 352 irreducible k-points. The sums over the Fermi surface are at 300 K, without spin–orbit coupling. The plasma frequency is Drude's, unscreened. All electrons are taken to have one mean free path λ, which isn't calculated. Correlations that make electrons heavier are left out."], "values": {"plasma_frequency_eV": 4.37, "rms_fermi_velocity_1e5_m_per_s": 6.8, "resistivity_times_mean_free_path_1e-16_ohm_m2": 18.3, "lowest_plasma_frequency_eV": 2.74, "highest_plasma_frequency_eV": 4.99, "resistivity_times_mean_free_path_along_best_axis_1e-16_ohm_m2": 14.3, "resistivity_times_mean_free_path_along_worst_axis_1e-16_ohm_m2": 40.9}, "structure": {"cell": {"a": 3.376, "c": 51.924}, "sites": [["Zr", "3a", 0, 0, 0], ["Zr", "6c", 0, 0, 0.1905], ["Zr", "6c", 0, 0, 0.2838], ["Sn", "6c", 0, 0, 0.0961], ["C", "3b", 0, 0, 0.5], ["C", "6c", 0, 0, 0.3603]], "relaxed_in": "r²SCAN", "starting_structure": "a calculated one, made by putting other elements into a structure from the Materials Project or the Crystallography Open Database and relaxing it with the learned potential PET-OMat"}, "ground_state": {"method": "r²SCAN", "program": "dft", "energy_above_hull_meV_per_atom": 0, "magnetic_order": "none"}, "notes_on_the_results": {"notes": ["The plasma frequency is 4.99 eV in the ab plane and 2.74 along c, with a root mean square of 4.37. On their own k-mesh, these sums have 0.27 states per eV and atom at the Fermi level.", "The resistivity times λ is 14.3 × 10⁻¹⁶ Ω m² in the ab plane and 40.9 along c, with a harmonic mean of 18.3."]}, "run_times": {"this_property": ["r²SCAN single point with band energies (10 atoms, 361 k-points, bands at 52 k-points): 17 s on 4 vCPUs (AMD EPYC).", "r²SCAN single point with band energies, 4 runs (10 atoms, 361 k-points): from 12 s (bands at 132 k-points) to 16 s (bands at 320 k-points) on 16 vCPUs (AMD EPYC), summing to 54 s.", "BoltzTraP2, band interpolation and Boltzmann transport, 3 runs (10 atoms, 7 bands): from 6 s (52 irreducible k-points) to 7 s (352 irreducible k-points) on 4 vCPUs (Intel Xeon), summing to 19 s.", "Together these used 17 vCPU-minutes."]}}